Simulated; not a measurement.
{"formula": "Ca2FeNbO6", "space_group": "P2_1/c", "property": "phonon spectrum", "method": {"name": "harmonic phonons by finite displacements in r²SCAN+U", "program": "The DFT code for the forces and phonopy 4.13 for the interpolation, with our own scripts for the force constants and sums", "known_error": "In our tests of r²SCAN on magnetic insulators, mostly with a U, the highest optical frequency at Γ, without any longitudinal shift, was typically 1% from the measured one and at worst 35% (17 crystals), and the entropy, which lacks the spins' part, up to 22% too low (4)."}, "notes": ["The force constants are from frozen waves at 8 distinct wavevectors, on a superlattice that is at least 10 Å across.", "The LO–TO splitting is from Born charges and ε∞ found by perturbation theory with PBEsol+U, on the crystal as relaxed in PBEsol+U, with a U of 3.5 eV on Fe, so the longitudinal modes and the highest frequency are less sure than the rest.", "The sums over the modes are given whether or not the crystal survives to each temperature, and leave out anharmonicity, thermal expansion and the spins' part.", "An instability between the calculated wavevectors could be missed, as could a weak one to a uniform strain.", "The Debye temperature is that of a Debye spectrum with the same mean frequency, and can lie far from the usual one, which rests on the sound waves.", "The dispersion's lines are in the reciprocal axes of the conventional cell, and run from Γ up to the wave that doubles the primitive cell. A point with * is interpolated, which is least sure for the lowest branches, and can make a real mode imaginary. At ζ = 0 the longitudinal modes have their shift for that direction.", "Wavevectors q are in the reciprocal axes of the conventional cell.", "The remaining notes are on the crystal's structure and ground state.", "In our tests on oxides, the gap in r²SCAN with a U missed measured ones by 0.5 eV on average, and was about as often too wide as too narrow.", "r²SCAN+U can choose the wrong magnetic order, or give one to a crystal that really has none."], "structure": {"cell": {"a": 5.425, "b": 5.569, "c": 9.439, "beta": 124.91}, "sites": [["Ca", "4e", 0.237, 0.0495, 0.7486], ["Fe", "2a", 0, 0, 0], ["Nb", "2d", 0.5, 0, 0.5], ["O", "4e", 0.1605, 0.2025, 0.4544], ["O", "4e", 0.251, 0.7084, 0.4518], ["O", "4e", 0.3416, 0.0272, 0.2521]], "relaxed_in": "r²SCAN+U (U = 2.5 eV on Fe)", "starting_structure": "a calculated one from the Alexandria database"}, "values": {"has_imaginary_modes": false, "highest_frequency_cm-1": 791, "optical_frequencies_at_gamma_cm-1": [108, 122, 146, 149, 153, 156, 160, 170, 176, 185, 190, 200, 202, 205, 206, 207, 217, 219, 221, 222, 243, 254, 257, 268, 277, 286, 291, 295, 308, 325, 326, 333, 345, 347, 359, 360, 371, 380, 424, 425, 445, 447, 451, 460, 476, 514, 522, 523, 529, 532, 536, 544, 548, 553, 721, 765, 791], "frequencies_at_zone_boundary_cm-1": {"q = (0, 0, 1/2)": [83, 83, 90, 90, 137, 137, 156, 156, 162, 162, 183, 183, 193, 193, 199, 199, 202, 202, 207, 207, 235, 235, 242, 242, 265, 265, 269, 269, 280, 280, 320, 320, 325, 325, 339, 339, 362, 362, 365, 365, 432, 432, 435, 435, 461, 461, 467, 467, 520, 520, 528, 528, 532, 532, 547, 547, 734, 734, 781, 781], "q = (1/2, 1/2, 1/2)": [95, 95, 102, 102, 138, 138, 146, 146, 148, 148, 158, 158, 166, 166, 189, 189, 207, 207, 225, 225, 231, 231, 257, 257, 268, 268, 278, 278, 287, 287, 312, 312, 320, 320, 365, 365, 366, 366, 395, 395, 411, 411, 421, 421, 460, 460, 479, 479, 528, 528, 530, 530, 534, 534, 550, 550, 716, 716, 768, 768], "q = (1/2, 0, 0)": [97, 106, 113, 119, 128, 128, 135, 144, 150, 153, 157, 177, 190, 198, 209, 211, 225, 231, 234, 239, 240, 242, 246, 259, 260, 266, 276, 284, 294, 308, 309, 319, 332, 332, 334, 340, 365, 366, 370, 377, 379, 390, 416, 425, 454, 474, 487, 492, 494, 496, 504, 513, 547, 558, 559, 573, 744, 749, 779, 780], "q = (0, 1/2, 1/2)": [105, 105, 118, 118, 120, 120, 141, 141, 145, 145, 172, 172, 206, 206, 217, 217, 224, 224, 240, 240, 247, 247, 271, 271, 280, 280, 284, 284, 291, 291, 308, 308, 318, 318, 331, 331, 364, 364, 386, 386, 398, 398, 421, 421, 458, 458, 483, 483, 493, 493, 505, 505, 560, 560, 565, 565, 749, 749, 778, 778], "q = (0, 1/2, 0)": [108, 108, 117, 117, 130, 130, 139, 139, 163, 163, 171, 171, 181, 181, 208, 208, 213, 213, 230, 230, 243, 243, 254, 254, 264, 264, 293, 293, 306, 306, 308, 308, 329, 329, 339, 339, 355, 355, 382, 382, 411, 411, 421, 421, 464, 464, 472, 472, 504, 504, 528, 528, 540, 540, 564, 564, 739, 739, 776, 776], "q = (1/2, 0, 1/2)": [108, 108, 110, 110, 133, 133, 140, 140, 153, 153, 162, 162, 197, 197, 202, 202, 217, 217, 229, 229, 243, 243, 252, 252, 261, 261, 268, 268, 306, 306, 315, 315, 323, 323, 344, 344, 361, 361, 377, 377, 399, 399, 420, 420, 465, 465, 481, 481, 498, 498, 534, 534, 545, 545, 557, 557, 736, 736, 778, 778], "q = (1/2, 1/2, 0)": [117, 117, 120, 120, 130, 130, 140, 140, 146, 146, 157, 157, 172, 172, 179, 179, 222, 222, 232, 232, 233, 233, 245, 245, 280, 280, 291, 291, 302, 302, 309, 309, 350, 350, 354, 354, 364, 364, 385, 385, 402, 402, 409, 409, 463, 463, 476, 476, 513, 513, 530, 530, 542, 542, 557, 557, 731, 731, 767, 767]}, "dispersion_cm-1": {"(ζ, 0, 0)": {"ζ = 0": [0, 0, 0, 108, 125, 146, 150, 153, 156, 165, 170, 176, 185, 190, 200, 202, 205, 207, 217, 218, 221, 222, 243, 254, 257, 266, 277, 286, 291, 295, 300, 319, 325, 326, 333, 345, 351, 360, 371, 380, 424, 425, 445, 447, 451, 460, 468, 476, 515, 522, 523, 529, 532, 536, 545, 548, 717, 721, 765, 791], "ζ = 1/4*": [78, 81, 108, 124, 132, 136, 142, 150, 155, 163, 167, 176, 180, 190, 194, 201, 207, 212, 219, 225, 226, 243, 259, 261, 262, 271, 275, 282, 290, 293, 314, 315, 322, 328, 334, 349, 353, 360, 364, 374, 408, 413, 428, 434, 463, 465, 479, 482, 495, 505, 517, 528, 544, 548, 549, 557, 732, 736, 770, 788], "ζ = 1/2": [97, 106, 113, 119, 128, 128, 135, 144, 150, 153, 157, 177, 190, 198, 209, 211, 225, 231, 234, 239, 240, 242, 246, 259, 260, 266, 276, 284, 294, 308, 309, 319, 332, 332, 334, 340, 365, 366, 370, 377, 379, 390, 416, 425, 454, 474, 487, 492, 494, 496, 504, 513, 547, 558, 559, 573, 744, 749, 779, 780]}, "(0, ζ, 0)": {"ζ = 0": [0, 0, 0, 108, 122, 149, 150, 153, 156, 160, 172, 176, 185, 190, 200, 205, 206, 207, 215, 219, 219, 222, 237, 243, 257, 268, 275, 286, 286, 291, 308, 325, 326, 330, 343, 347, 359, 360, 371, 380, 416, 425, 445, 446, 447, 451, 464, 476, 514, 522, 523, 529, 536, 544, 548, 553, 714, 721, 765, 791], "ζ = 1/4*": [63, 69, 110, 122, 122, 142, 143, 150, 161, 164, 168, 174, 182, 186, 190, 201, 201, 212, 219, 225, 228, 246, 251, 253, 257, 276, 276, 289, 298, 301, 312, 316, 322, 327, 343, 349, 354, 357, 363, 399, 407, 409, 433, 442, 455, 455, 469, 477, 509, 509, 526, 526, 541, 543, 558, 559, 725, 729, 767, 789], "ζ = 1/2": [108, 108, 117, 117, 130, 130, 139, 139, 163, 163, 171, 171, 181, 181, 208, 208, 213, 213, 230, 230, 243, 243, 254, 254, 264, 264, 293, 293, 306, 306, 308, 308, 329, 329, 339, 339, 355, 355, 382, 382, 411, 411, 421, 421, 464, 464, 472, 472, 504, 504, 528, 528, 540, 540, 564, 564, 739, 739, 776, 776]}, "(0, 0, ζ)": {"ζ = 0": [0, 0, 0, 108, 124, 146, 153, 154, 156, 170, 175, 176, 185, 190, 200, 202, 205, 207, 208, 217, 221, 222, 243, 254, 257, 262, 277, 286, 289, 295, 306, 320, 325, 326, 333, 345, 359, 360, 371, 380, 424, 424, 445, 447, 447, 451, 460, 476, 515, 522, 523, 529, 532, 536, 548, 552, 721, 721, 765, 791], "ζ = 1/4*": [46, 50, 85, 104, 117, 142, 142, 156, 164, 178, 181, 188, 189, 190, 196, 202, 203, 205, 209, 213, 217, 226, 243, 248, 260, 260, 276, 278, 284, 299, 303, 324, 325, 326, 333, 351, 353, 356, 369, 376, 425, 426, 443, 443, 452, 457, 462, 474, 517, 522, 524, 529, 531, 536, 546, 550, 727, 727, 770, 789], "ζ = 1/2": [83, 83, 90, 90, 137, 137, 156, 156, 162, 162, 183, 183, 193, 193, 199, 199, 202, 202, 207, 207, 235, 235, 242, 242, 265, 265, 269, 269, 280, 280, 320, 320, 325, 325, 339, 339, 362, 362, 365, 365, 432, 432, 435, 435, 461, 461, 467, 467, 520, 520, 528, 528, 532, 532, 547, 547, 734, 734, 781, 781]}}, "density_of_states": {"bin_width_cm-1": 40, "percent_of_modes": [0, 1, 5, 10, 9, 10, 9, 9, 8, 6, 6, 6, 5, 8, 1, 0, 0, 0, 3, 3]}, "mean_frequency_cm-1": 337, "mean_frequency_by_element_cm-1": {"Ca": 208, "Fe": 244, "Nb": 252, "O": 409}, "debye_temperature_of_the_mean_frequency_K": 646, "widest_gap_cm-1": 140, "branch_groups": [{"branches": 56, "range_cm-1": [0, 573], "kinetic_energy_percent": {"O": 58, "Ca": 21, "Fe": 11, "Nb": 10}}, {"branches": 2, "range_cm-1": [713, 749], "kinetic_energy_percent": {"O": 91}}, {"branches": 2, "range_cm-1": [765, 791], "kinetic_energy_percent": {"O": 98}}], "zero_point_energy_meV_per_atom": 62.6, "vibrational_free_energy_meV_per_atom": {"50 K": 63, "100 K": 61, "200 K": 53, "298 K": 37, "600 K": -50, "1000 K": -220}, "vibrational_entropy_J_per_K_mol_atoms": {"50 K": 0.7, "100 K": 4.0, "200 K": 12.2, "298 K": 19.3, "600 K": 34.6, "1000 K": 46.8}, "isochoric_heat_capacity_J_per_K_mol_atoms": {"50 K": 2.2, "100 K": 7.8, "200 K": 15.9, "298 K": 19.7, "600 K": 23.4, "1000 K": 24.3}, "isochoric_specific_heat_at_298_K_J_per_g_K": 0.606, "mean_on_site_force_constant_N_per_m": {"Ca": 120, "Fe": 230, "Nb": 456, "O": 185}, "rms_displacement_along_one_axis_at_298_K_Å": {"Ca": 0.083, "Fe": 0.064, "Nb": 0.057, "O": 0.08}, "rms_displacement_along_one_axis_at_0_K_Å": {"Ca": 0.049, "Fe": 0.039, "Nb": 0.031, "O": 0.057}, "rms_displacement_by_axis_at_298_K_Å": {"Ca": {"a": 0.082, "b": 0.081, "c": 0.085}, "Fe": {"a": 0.065, "b": 0.064, "c": 0.063}, "Nb": {"a": 0.057, "b": 0.057, "c": 0.057}, "O": {"a": 0.079, "b": 0.079, "c": 0.08}}}, "ground_state": {"method": "r²SCAN+U", "program": "dft", "energy_above_hull_meV_per_atom": 0, "magnetic_order": "antiferromagnetic"}, "notes_on_the_results": {"notes": ["The optical frequencies at Γ are without the shift of the longitudinal modes, which takes none above the highest.", "The zone's boundary is listed only where a wave doubles the cell. The softest mode there has 36% of its kinetic energy on Nb, 23% on O, 23% on Ca and 18% on Fe, and moves the atoms mostly along a.", "The forces are those of its calculated antiferromagnetic order at 0 K."]}, "run_times": {"this_property": ["r²SCAN+U single point, 146 runs (spin-polarised): from 20 s (40 atoms, 32 k-points) to 2.0 min (80 atoms, 16 k-points) on 16 vCPUs (AMD EPYC), summing to 2.5 h.", "PBEsol+U single point, 2 runs (40 atoms, spin-polarised): 13 s (24 k-points) and 27 s (96 k-points) on 16 vCPUs (AMD EPYC).", "PBEsol+U relaxation (40 atoms, 24 k-points, spin-polarised, 5 steps): 25 s on 16 vCPUs (AMD EPYC).", "PBEsol+U single point with band energies, 2 runs (40 atoms, 96 k-points, spin-polarised): 65 s (bands at 61 k-points) and 77 s (bands at 73 k-points) on 16 vCPUs (AMD EPYC).", "PBEsol+U DFPT permittivity and Born charges with their ground state (40 atoms, 32 k-points, further k-points of its own for the field's response, spin-polarised): 5.0 min on 16 vCPUs (AMD EPYC).", "phonopy, phonon spectrum and thermal properties from given force constants (20 atoms): 11 s on 4 vCPUs (Intel Xeon).", "phonopy, phonon density of states from given force constants (20 atoms): 6 s on 4 vCPUs (Intel Xeon).", "phonopy, phonon dispersion from given force constants (20 atoms): 3 s on 4 vCPUs (Intel Xeon).", "Together these used 43 vCPU-hours."]}}